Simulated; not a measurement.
{"material": "amorphous SiO₂/largely crystalline HfO₂ with an oxide layer of 75% Ga and 25% Nd", "family": "dipole layers between amorphous silica and largely crystalline hafnia", "design": {"dopant": "Ga", "codopant": "Nd", "share": 25}, "added_cations_1e14_per_cm2": {"Ga": 5.44, "Nd": 1.81}, "method": "Learned potentials made this structure. NEP89 quenched the two films, and PET-MAD relaxed them, and then, with every mass set to 25 u, melted the middle of the stack at 5000 K, held it at 3200 K for 4.5 ps, cooled it to 1400 K in 9 ps and then to 100 K, and relaxed it. r²SCAN in our DFT code at 500 eV (PAW, Γ point, dipole correction) then relaxed it for up to 12 steps, towards 0.12 eV/Å. Atoms tagged 0 stayed where the potentials put them, and those tagged 2 moved as one body. The undoped stacks' and crystalline oxides' values were calculated beforehand in our DFT code, with the same PAW files. A threshold shift is the vacuum step of a blank, which is the same stack with a layer of HfO₂, less this stack's. The learned potential is poor for open 4f shells, so it melted La in place of Nd, and only the DFT relaxation tells the two apart. There Nd is trivalent, with its 4f electrons held in the core, so their levels are left out of the gap.", "check_against_measurements": "This method missed its check: for six elements, differences between mean shifts were 0.32 V off, where 0.25 was allowed and predicting no change gives 0.44. That supports a large change's direction, and not its size. The other quantities are unchecked. No measured shift was compared for Ga. No measured shift was compared for Nd.", "limits": "There is no silicon channel, gate metal or fixed charge, and the layer was put at the interface by hand. The potentials have no explicit long-range electrostatics. PET-MAD's energies favour large dipoles more than r²SCAN's do, so it probably exaggerates differences between layers. The slab's free faces can set its gap. The melt's height is fixed by an assumed volume for each oxide, which the added thickness mostly repeats.", "note": "This is one small glass. Its step scatters from glass to glass by 0.6 to 1.2 V, depending on the layer, so only the mean of many is a prediction. A state's shares are as our DFT code divides it among the atoms, and another division would give other shares.", "caution": "Some of these results are doubtful; see the notes after them.", "zero_of_the_shifts": "The blank only adds HfO₂ to HfO₂, which should shift nothing, yet its vacuum step lies 0.26 ± 0.05 V from that of the stack with no layer, for an unknown cause. So the zero of these shifts is unsure by about that much, and those from the blank were mostly more negative than the measured ones. This layer's mean shift is negative from the blank and positive from the stack with no layer, so the calculation doesn't show which way it moves a threshold.", "threshold_shift_of_all_cells_V": {"mean": -0.177, "standard_error": 0.075, "cells": 128, "mean_from_the_stack_with_no_layer": 0.088}, "r2SCAN": {"vacuum_step_hafnia_less_silica_eV": -1.74, "slab_gap_eV": 4.123, "highest_filled_state_shares": {"O": 0.95, "Si": 0.01, "Hf": 0.02, "Nd": 0.01, "Ga": 0.02}, "lowest_empty_state_shares": {"O": 0.44, "Si": 0.01, "Hf": 0.53, "Nd": 0.0, "Ga": 0.02}, "threshold_shift_V": -0.114, "largest_force_left_eV_per_angstrom": 0.103, "dopants": {"Ga": {"effective_coordination_number": 4.04, "oxygen_bond_angstrom": 1.856, "share_of_its_oxygens_on_Si": 0.67, "share_of_its_oxygens_on_Hf": 0.29}, "Nd": {"effective_coordination_number": 5.77, "oxygen_bond_angstrom": 2.401, "share_of_its_oxygens_on_Si": 0.5, "share_of_its_oxygens_on_Hf": 0.42}}, "Si_O_Si_bridges": 39, "oxygens_on_one_Si": 18, "O_O_bonds": 0}, "structure_from_the_learned_potentials": {"cell_angstrom": [10.5, 10.5, 29.0], "elements": "O O O O O O O O O O Si O O Si O Si O Si Si Si O O Si O Si Si O O O O O O O O O Si Si Si Si O O O O Si Si Si Si O O O O O O Si O Si Si Si O Si Si O O O Si O O O O O O O Hf O O Hf O O O Hf Hf O Hf O Hf Hf Hf Hf O Hf O O Hf O O O Hf Hf Hf O O O O O O O O O O O O Hf Hf O Hf Hf O O O Hf O O Hf O O O O O Hf O O O O O O Hf O O Hf O O O O Hf O Nd O O Ga O Ga Ga O O O O Ga O Nd O O Ga Ga O", "tags": "00000010100110011001011100111000000101111111001101010010101110101011111111121122221111221121212211222221111222121122121111112121212212212211222211111111111111111111", "positions_angstrom": [[5.554, 1.892, 6.362], [6.562, 4.452, 5.854], [10.26, 9.547, 7.799], [0.335, 1.472, 8.918], [4.855, 10.169, 7.726], [3.696, 0.195, 5.386], [8.951, 2.931, 12.134], [0.95, 10.071, 5.472], [2.701, 10.464, 12.14], [6.982, 8.707, 7.827], [5.445, 3.518, 6.656], [2.382, 5.83, 15.442], [4.955, 9.214, 16.409], [2.313, 3.588, 6.29], [0.058, 5.784, 8.065], [3.267, 7.699, 9.503], [6.203, 3.172, 11.809], [0.138, 5.9, 6.45], [1.889, 1.726, 8.522], [2.334, 7.078, 14.395], [4.656, 7.613, 8.632], [1.799, 7.346, 8.957], [10.338, 8.693, 14.558], [7.848, 3.64, 9.864], [2.177, 0.62, 5.846], [10.296, 10.442, 9.128], [3.464, 2.58, 13.752], [0.643, 4.094, 13.232], [7.404, 1.093, 11.16], [8.821, 9.131, 5.769], [3.919, 3.954, 6.198], [5.776, 3.847, 8.246], [0.394, 7.495, 6.1], [2.238, 0.575, 7.454], [6.264, 9.827, 5.586], [7.581, 10.13, 10.523], [7.304, 8.705, 6.214], [10.082, 2.84, 13.295], [0.603, 6.349, 9.518], [10.263, 8.737, 12.94], [8.735, 10.43, 9.448], [5.986, 5.496, 10.147], [3.306, 9.238, 9.971], [4.863, 5.93, 11.237], [7.601, 5.665, 6.296], [6.919, 4.729, 9.05], [5.629, 10.288, 15.336], [3.892, 7.472, 14.336], [7.612, 5.646, 7.918], [3.522, 6.6, 10.629], [9.173, 5.46, 5.849], [1.339, 8.241, 15.034], [2.057, 3.175, 7.837], [10.387, 9.056, 6.257], [0.812, 9.918, 10.288], [5.102, 0.3, 6.242], [8.167, 6.711, 14.304], [5.566, 8.991, 8.592], [1.138, 5.127, 10.426], [2.358, 10.384, 10.598], [7.605, 2.708, 11.218], [7.103, 7.134, 5.759], [9.231, 7.654, 15.124], [1.957, 2.213, 5.423], [9.348, 7.894, 11.837], [1.336, 4.87, 5.94], [6.134, 9.591, 9.999], [8.64, 6.725, 12.738], [1.71, 6.659, 12.983], [10.074, 7.248, 10.507], [2.694, 1.337, 9.883], [8.176, 8.951, 11.463], [5.258, 2.867, 17.931], [5.984, 4.186, 14.278], [9.832, 9.232, 18.428], [1.424, 7.176, 22.082], [9.654, 4.223, 18.09], [6.884, 1.183, 17.923], [8.424, 5.811, 23.558], [10.174, 4.511, 23.187], [4.926, 1.927, 22.085], [4.926, 5.808, 23.554], [10.341, 5.666, 19.356], [8.522, 1.412, 19.923], [0.851, 0.949, 16.104], [8.362, 10.06, 17.127], [6.672, 9.76, 23.184], [6.677, 4.515, 23.185], [7.243, 10.12, 15.581], [6.395, 0.241, 19.602], [6.673, 8.288, 21.792], [9.636, 1.2, 17.552], [1.423, 1.926, 22.086], [1.362, 7.069, 19.973], [1.423, 8.616, 23.607], [8.422, 0.558, 23.561], [5.104, 8.235, 18.091], [10.437, 0.392, 19.507], [10.172, 9.762, 23.185], [3.175, 3.037, 21.8], [10.174, 3.038, 21.799], [8.421, 8.617, 23.604], [4.928, 3.368, 23.611], [1.613, 10.434, 17.673], [1.539, 9.626, 19.912], [5.008, 6.976, 19.979], [6.979, 3.737, 19.256], [4.921, 0.558, 23.557], [10.174, 8.287, 21.795], [3.174, 8.289, 21.795], [5.221, 1.319, 15.61], [8.424, 7.176, 22.08], [3.118, 5.769, 19.478], [9.234, 2.843, 14.734], [4.923, 7.176, 22.08], [3.175, 4.511, 23.187], [1.394, 1.74, 19.919], [1.425, 5.807, 23.555], [8.417, 6.47, 19.843], [6.586, 5.69, 19.446], [4.622, 4.557, 18.933], [7.084, 3.405, 16.741], [1.264, 8.349, 18.314], [3.172, 7.381, 18.048], [8.425, 3.368, 23.611], [7.05, 9.17, 18.466], [10.171, 5.759, 21.599], [9.986, 9.998, 15.499], [8.424, 1.925, 22.087], [4.956, 1.729, 19.906], [1.423, 3.365, 23.614], [3.166, 0.51, 21.6], [3.651, 1.621, 17.747], [3.174, 5.76, 21.6], [10.17, 0.509, 21.601], [3.026, 0.614, 19.356], [4.924, 8.616, 23.608], [6.671, 0.51, 21.6], [8.352, 2.769, 18.209], [4.624, 9.732, 19.398], [1.421, 0.557, 23.559], [6.676, 5.76, 21.597], [6.677, 3.038, 21.797], [3.172, 9.763, 23.185], [0.249, 6.704, 17.689], [4.9, 5.73, 15.719], [1.59, 4.62, 19.248], [6.653, 7.184, 14.58], [3.511, 2.124, 15.718], [0.483, 1.491, 13.446], [5.409, 8.105, 13.467], [7.581, 3.684, 14.991], [5.368, 9.851, 13.795], [4.238, 3.7, 16.426], [1.467, 2.801, 16.137], [2.503, 0.548, 15.091], [1.81, 5.09, 12.103], [8.491, 5.3, 15.013], [0.358, 4.816, 15.935], [5.636, 7.024, 12.087], [6.16, 6.56, 17.652], [4.908, 3.407, 12.998], [2.307, 1.184, 13.346], [3.954, 4.782, 12.106]]}, "structure_after_r2SCAN": {"cell_angstrom": [10.5, 10.5, 29.0], "elements": "O O O O O O O O O O Si O O Si O Si O Si Si Si O O Si O Si Si O O O O O O O O O Si Si Si Si O O O O Si Si Si Si O O O O O O Si O Si Si Si O Si Si O O O Si O O O O O O O Hf O O Hf O O O Hf Hf O Hf O Hf Hf Hf Hf O Hf O O Hf O O O Hf Hf Hf O O O O O O O O O O O O Hf Hf O Hf Hf O O O Hf O O Hf O O O O O Hf O O O O O O Hf O O Hf O O O O Hf O Nd O O Ga O Ga Ga O O O O Ga O Nd O O Ga Ga O", "tags": "00000010100110011001011100111000000101111111001101010010101110101011111111121122221111221121212211222221111222121122121111112121212212212211222211111111111111111111", "positions_angstrom": [[5.554, 1.892, 6.362], [6.562, 4.452, 5.854], [10.26, 9.547, 7.799], [0.335, 1.472, 8.918], [4.855, 10.169, 7.726], [3.696, 0.195, 5.386], [9.411, 2.714, 11.865], [0.95, 10.071, 5.472], [2.737, 10.461, 12.135], [6.982, 8.707, 7.827], [5.445, 3.518, 6.656], [2.543, 5.934, 15.281], [5.27, 9.428, 16.317], [2.313, 3.588, 6.29], [0.058, 5.784, 8.065], [3.264, 7.697, 9.489], [6.884, 3.321, 12.351], [0.138, 5.9, 6.45], [1.889, 1.726, 8.522], [2.491, 7.204, 14.269], [4.656, 7.613, 8.632], [1.802, 7.372, 8.923], [10.483, 8.848, 14.439], [7.857, 3.656, 9.883], [2.177, 0.62, 5.846], [10.296, 10.442, 9.128], [3.785, 2.675, 13.659], [0.854, 4.195, 13.135], [7.345, 1.185, 11.1], [8.821, 9.131, 5.769], [3.919, 3.954, 6.198], [5.776, 3.847, 8.246], [0.394, 7.495, 6.1], [2.238, 0.575, 7.454], [6.264, 9.827, 5.586], [7.568, 10.196, 10.511], [7.304, 8.705, 6.214], [10.349, 2.893, 13.185], [0.601, 6.391, 9.488], [10.375, 8.837, 12.828], [8.737, 10.476, 9.448], [6.065, 5.528, 10.166], [3.313, 9.222, 9.989], [4.946, 6.056, 11.203], [7.601, 5.665, 6.296], [6.919, 4.729, 9.05], [5.929, 10.486, 15.218], [4.029, 7.666, 14.292], [7.612, 5.646, 7.918], [3.53, 6.545, 10.57], [9.173, 5.46, 5.849], [1.46, 8.328, 14.915], [2.057, 3.175, 7.837], [10.387, 9.056, 6.257], [0.823, 9.922, 10.282], [5.102, 0.3, 6.242], [8.289, 6.891, 14.296], [5.566, 8.991, 8.592], [1.146, 5.18, 10.397], [2.37, 10.383, 10.596], [7.882, 2.719, 11.246], [7.103, 7.134, 5.759], [9.296, 7.933, 15.074], [1.957, 2.213, 5.423], [9.398, 7.998, 11.78], [1.336, 4.87, 5.94], [6.14, 9.621, 9.986], [8.743, 6.84, 12.726], [1.902, 6.801, 12.84], [10.069, 7.318, 10.441], [2.702, 1.335, 9.878], [8.197, 9.05, 11.478], [5.61, 3.012, 17.779], [6.097, 4.544, 14.352], [10.194, 9.346, 18.256], [1.813, 7.294, 21.916], [10.03, 4.332, 17.905], [7.275, 1.283, 17.76], [8.812, 5.928, 23.392], [10.563, 4.629, 23.021], [5.315, 2.045, 21.92], [5.315, 5.926, 23.389], [10.717, 5.774, 19.173], [8.892, 1.537, 19.759], [1.147, 1.114, 15.929], [8.683, 10.178, 16.95], [7.061, 9.878, 23.018], [7.066, 4.632, 23.019], [7.542, 10.29, 15.421], [6.774, 0.378, 19.444], [7.061, 8.405, 21.627], [9.986, 1.323, 17.392], [1.812, 2.043, 21.921], [1.728, 7.202, 19.786], [1.812, 8.734, 23.442], [8.811, 0.676, 23.396], [5.47, 8.389, 17.96], [10.813, 0.514, 19.321], [10.561, 9.88, 23.02], [3.564, 3.155, 21.635], [10.563, 3.155, 21.633], [8.81, 8.735, 23.439], [5.316, 3.485, 23.446], [1.936, 10.568, 17.527], [1.913, 9.73, 19.74], [5.387, 7.122, 19.823], [7.375, 3.881, 19.106], [5.309, 0.676, 23.391], [10.563, 8.405, 21.629], [3.563, 8.406, 21.629], [5.576, 1.536, 15.495], [8.812, 7.293, 21.914], [3.488, 5.892, 19.324], [9.394, 3.048, 14.521], [5.312, 7.294, 21.915], [3.564, 4.629, 23.022], [1.771, 1.846, 19.769], [1.814, 5.924, 23.39], [8.802, 6.599, 19.679], [6.967, 5.828, 19.272], [5.012, 4.701, 18.817], [7.4, 3.505, 16.591], [1.611, 8.471, 18.122], [3.559, 7.455, 17.832], [8.814, 3.486, 23.446], [7.399, 9.284, 18.321], [10.56, 5.876, 21.434], [10.244, 10.187, 15.339], [8.813, 2.043, 21.921], [5.351, 1.862, 19.742], [1.812, 3.483, 23.449], [3.555, 0.627, 21.435], [4.009, 1.738, 17.603], [3.563, 5.878, 21.435], [10.558, 0.627, 21.436], [3.386, 0.716, 19.187], [5.312, 8.734, 23.442], [7.06, 0.628, 21.435], [8.698, 2.894, 18.03], [4.994, 9.862, 19.272], [1.81, 0.675, 23.394], [7.064, 5.878, 21.432], [7.066, 3.156, 21.632], [3.561, 9.881, 23.02], [0.61, 6.796, 17.503], [4.977, 5.973, 15.72], [1.965, 4.737, 19.164], [6.754, 7.322, 14.515], [3.828, 2.274, 15.647], [0.817, 1.625, 13.565], [5.542, 8.278, 13.401], [7.749, 3.909, 14.82], [5.583, 10.034, 13.698], [4.478, 3.874, 16.38], [1.706, 2.963, 16.027], [2.875, 0.676, 15.05], [1.962, 5.214, 11.999], [8.712, 5.503, 15.001], [0.554, 4.913, 15.77], [5.633, 7.275, 11.941], [6.469, 6.684, 17.48], [5.227, 3.609, 13.036], [2.654, 1.269, 13.302], [4.192, 4.858, 12.092]]}, "notes_on_the_results": {"known_limit": "Where our DFT code holds a lanthanide's 4f shell in the core, it uses pslibrary's PAW files with an added f projector. That projector was set by agreement with VASP, so a repeat in VASP isn't wholly independent. "}, "run_times": ["melt and quench of 2 cells with the learned potential PET-MAD, 64 runs (164 atoms): 2,640 to 5,559 s each on 4 vCPUs (AMD EPYC, Intel Xeon).", "r²SCAN relaxation in our DFT code, 128 runs (164 atoms): 117 to 1,167 s each on 16 vCPUs (AMD EPYC, Intel Xeon).", "HSE06 single point in our DFT code, 4 runs (164 atoms): 481 to 775 s each on 16 vCPUs (AMD EPYC, Intel Xeon)."]}